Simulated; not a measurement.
{"formula": "Zn2SnO4", "space_group": "Imma", "property": "Bader charges", "method": {"name": "r²SCAN, with Bader's analysis of the density", "program": "our DFT code", "known_error": "In our tests on over 100 crystals, our DFT code's and VASP's mean charges of an element differed by 0.01 e in the median, and by about 0.3 e at most, in perchlorates, where our DFT code's match a calculation with all the electrons."}, "notes": ["A Bader charge is not an oxidation state: in a salt it's usually smaller, and in an alloy it also counts how the atoms share the space.", "Our own script averages the atoms' charges, and gives any maximum of the density on a bond between two like atoms of a non-metal or metalloid to those atoms.", "The values leave out spin–orbit coupling.", "The remaining notes are on the crystal's structure and ground state.", "The gap of an oxide of Zn, Cd, In or tetravalent Sn in r²SCAN is often half the real one."], "caution": "The crystal's structure or ground state is in some doubt; see the notes after the results.", "values": {"mean_charges_e": {"Zn": 1.34, "Sn": 2.52, "O": -1.3}, "mean_basin_volumes_Å3": {"Zn": 9.9, "Sn": 9.8, "O": 12.8}}, "structure": {"cell": {"a": 5.996, "b": 6.236, "c": 8.672}, "sites": [["Zn", "4c", 0.25, 0.25, 0.25], ["Zn", "4e", 0, 0.25, 0.641], ["Sn", "4a", 0, 0, 0], ["O", "8h", 0, 0.0168, 0.2348], ["O", "8i", 0.2332, 0.25, 0.0008]], "relaxed_in": "r²SCAN", "starting_structure": "a calculated one from the Materials Project"}, "ground_state": {"method": "r²SCAN", "program": "our DFT code", "energy_above_hull_meV_per_atom": 19, "magnetic_order": "none"}, "notes_on_the_results": {"notes": ["The remaining notes are on the crystal's structure and ground state.", "Learned potentials relaxed some other structures of this formula and put them higher, and DFT didn't calculate them, so one may still be lower."]}, "run_times": {"this_property": ["Our DFT code, r²SCAN single point with Bader charges (14 atoms, 288 k-points): 21 s on 4 vCPUs (AMD EPYC)."]}}